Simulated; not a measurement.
{"formula": "Ti2TaNb5", "space_group": "I4/mmm", "property": "plasma frequency and Fermi velocity", "method": {"name": "r²SCAN", "program": "The DFT code and BoltzTraP2 26.3.1", "known_error": "In our tests on 28 metals, its plasma frequencies missed the measured ones by 13% in the median and were mostly too high, most of all in the magnets Fe and FeSn, at 1.7 and 2.6 times the measured."}, "notes": ["The sums over the Fermi surface are at 300 K, without spin–orbit coupling. The plasma frequency is Drude's, unscreened. All electrons are taken to have one mean free path λ, which isn't calculated. Correlations that make electrons heavier are left out.", "These are the figures of the magnetic order that is given, and can change much with that order."], "caution": "Some of these results are doubtful; see the notes after them.", "values": {"plasma_frequency_eV": 5.66, "rms_fermi_velocity_1e5_m_per_s": 4.15, "resistivity_times_mean_free_path_1e-16_ohm_m2": 7.0, "lowest_plasma_frequency_eV": 5.15, "highest_plasma_frequency_eV": 6.55, "resistivity_times_mean_free_path_along_best_axis_1e-16_ohm_m2": 5.06, "resistivity_times_mean_free_path_along_worst_axis_1e-16_ohm_m2": 8.64}, "structure": {"cell": {"a": 6.58, "c": 6.576}, "sites": [["Ti", "4c", 0, 0.5, 0], ["Ta", "2a", 0, 0, 0], ["Nb", "2b", 0, 0, 0.5], ["Nb", "8f", 0.25, 0.25, 0.25]], "relaxed_in": "r²SCAN", "starting_structure": "a calculated one from the Alexandria database"}, "ground_state": {"method": "r²SCAN", "program": "dft", "energy_above_hull_meV_per_atom": 45, "magnetic_order": "antiferromagnetic"}, "notes_on_the_results": {"notes": ["The plasma frequency is 5.15 eV in the ab plane and 6.55 along c, with a root mean square of 5.66. On their own k-mesh, these sums have 1.26 states per eV and atom at the Fermi level.", "The resistivity times λ is 8.64 × 10⁻¹⁶ Ω m² in the ab plane and 5.06 along c, with a harmonic mean of 7.00.", "A check of the slopes at some points suggests that the interpolation makes the plasma frequency about 4% too low.", "The remaining notes are on the crystal's structure and ground state.", "DFT often gives a metal weak moments that the real one lacks, so this one's may not be real.", "In its magnetic order, a distortion strains the crystal by up to 0.7%, which is averaged out in the structure that is given."]}, "run_times": {"this_property": ["r²SCAN single point with band energies, 63 runs (16 atoms, 360 k-points, spin-polarised): from 50 s (bands at 55 k-points) to 2.1 min (bands at 443 k-points) on 16 vCPUs, summing to 97 min.", "BoltzTraP2, band interpolation and Boltzmann transport, 5 runs (16 atoms, 38 bands): from 4 s (55 irreducible k-points) to 47 s (2,316 irreducible k-points) on 4 vCPUs (AMD EPYC), summing to 78 s.", "BoltzTraP2, band interpolation and Boltzmann transport, 2 runs (16 atoms, 38 bands): 4.4 min (6,636 irreducible k-points) and 15 min (13,520 irreducible k-points) on 32 vCPUs (AMD EPYC).", "Together these used 36 vCPU-hours."]}}